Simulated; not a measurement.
{"subject": "A step of wet etching: the Ti–O bond of Ti(OH)₃–OTi(OH)₃, attacked in water by acetic acid, with 3 further water molecules", "context": "The cluster is a free molecule that stands for one site of TiO₂, with no lattice to hold it. A metal starts with at most four neighbours here, fewer than it has in many solids, and so may react far more easily than its film. Its levels include its uptake of water, which is taken to be fast, so they aren't like for like with a nonmetal's. It can take up only the case's own few waters, which it shares with any second metal, so it may still have too few. The etchant is met in etchants and developers with acetic acid. Clusters and etchants are crossed systematically, so this needn't be a workable etch, and one step's rate isn't a film's etch rate.", "cluster_smiles": "[OH][Ti]([OH])([OH])[O:2][Ti:1]([OH])([OH])[OH]", "etchant_smiles": "[OH:3]C(C)=O", "numbered_atoms": "1 is the centre, 2 leaves it, and 3 or an atom like it attacks. Protons on N, O, S and halogens are free to move, so the names are of the starting forms.", "total_charge": 0, "method": {"search": "A learned potential (OrbMol-v2), with a correction for the solvent that we fitted to DFT, searched at random for the complexes, intermediates and saddles, with protons passing directly or by way of the other molecules. It kept only paths on which the named etchant breaks the named bond, though a water may bind the centre too, and which leave the cluster's other bonds whole. So an attack by another of the molecules, on another bond or on a capping group may be faster. It also left out structures with a further bridge to a metal, which can be much lower. Most of that search ran on a quicker network that we taught to copy the potential, which then refined the lowest. A second search tried more of the waters on each metal, and other ways of sharing them and their protons, at the minima and saddles of the likelier paths, and a third did so again at those that then seemed to decide the barrier. DFT converged those that seemed clearly lower, and ωB97M-V chose among them. B3LYP-D4 binds each of a metal's ligands about 10 kJ/mol more weakly than ωB97M-V. That, and its liking for H₃O⁺, were then allowed for in choosing those forms, the paths and the side wells. All structures are closed shells, so no path by way of radicals, or of the solid's own electrons and holes, was searched.", "structures_and_vibrations": "B3LYP-D4 in PySCF, in a C-PCM continuum of water with SMD's radii (but at least 2 Å for metals), then converged the lowest candidates, followed each saddle downhill to both its ends by relaxations in short steps, and gave the vibrations, by differences of its forces. Its basis is def2-SVP on H to F, and def2-TZVP on heavier atoms without the main groups' f functions, with diffuse functions on N, chalcogens and halogens. Every structure, vibration and energy here is from DFT or beyond. ", "energies": "Final energies are single points by PySCF, in the def2-TZVPD basis with density fitting, in SMD's continuum of water at 25 °C, with SMD18's radii for Br and I and at least 2 Å for each metal. Elements past Kr have def2's scalar-relativistic core potentials, and there is no other relativity, no spin–orbit coupling and no counterpoise correction. The second continuum is C-PCM, with 1.2 times the van der Waals radii (1.32 Å for H, and at least 2.4 Å for metals) and no surface tensions. The values in a vacuum are on the same structures. There most ions with two or more negative charges don't bind their last electrons, which only the basis holds in. CCSD(T) is a composite estimate of its basis limit in a vacuum, with ωB97M-V's solvation energy added: Hartree–Fock in quadruple zeta, MP2's correlation extrapolated from triple and quadruple zeta (both by PySCF), and Psi4's DLPNO-CCSD(T) less its local MP2 in triple zeta, with its normal cut-offs, but for a tight one on pairs and looser ones on triples. The bases are jun-cc-pV(n+d)Z for H, B to F and Al to Cl, cc-pwCVnZ for the d block, and aug-cc-pwCVnZ less its highest diffuse shell for the heavier p block, with core potentials from Cu on. The d block's outer cores and the heavier p block's d shells are correlated, and other cores are frozen. On 14 small reactions of ours, the local approximation was 0.014 eV (0.6% of their mean size) from canonical CCSD(T) on average, and at most 0.04 eV (3%), and bound every complex a little too weakly.", "charges_and_bond_orders": "Charges, Wiberg's bond orders (both in intrinsic atomic orbitals) and frontier levels are ωB97M-V's in SMD. Atoms are numbered by their lines in that point's own structure, and angles are in degrees.", "free_energies": "A free energy adds to each method's energy the zero-point and thermal terms of a rigid rotor and harmonic oscillator, with Grimme's free-rotor entropy for soft modes, at 1 mol/L. Each state is the lowest arrangement that was found for it, with no symmetry number or entropy of conformers, so values are for one bond. Changes of conformer and of hydrogen bonds, the moves of protons away from an intermediate's centre or within the reactants' and products' complexes, and a metal's uptake of water are all taken to be fast.", "barriers_and_rates": "The barrier is the largest rise in free energy along the path, from the separate reactants, their complex, or any intermediate that is reached before that rise's top. B3LYP-D4, with estimated thermal terms, judges which minima off the path are so reached. But where such a minimum seemed deep enough to raise the barrier, and its way in lay within about 30 kJ/mol of that top, ωB97M-V at 25 °C settles it for all methods. Every method's barrier is along the path that is lowest by ωB97M-V, which needn't be its own lowest. Rates are Eyring's, with no tunnelling or recrossing. The continuum is that of pure water at 25 °C at every temperature, which is a rough stand-in for a hot or concentrated bath, and its own entropy is counted in the energy. Bringing molecules together costs a gas's entropy here, so a barrier from the separate reactants probably grows too fast with temperature, by roughly 15 kJ/mol in 100 K, and these rates give no reliable activation energy."}, "known_errors": "These calculations missed their check against measurements, in every method. On 31 measured rates of molecules in water, ωB97M-V's barriers are 13 kJ/mol (17%) off on average, which is over a hundredfold in rate. It orders 49 of 53 clearly different pairs of molecules' rates rightly, but its differences are about as far off as the measured ones are large. Against 19 etch rates of Si, Ge and their compounds, each taken as one site's barrier, it's 27 kJ/mol (30%) off, and orders only 16 of 21 clear pairs rightly, so it doesn't predict selectivities. Its 22 activation energies are 30 kJ/mol (51%) too low on average. No molecule tested an oxidation, fluoride's attack on Si, or any bond of Si or Ge but Si–O, and nothing tested HfO₂, ZrO₂, a low-k film or any III–V compound but AlN. For metals, ωB97M-V's barriers are 15 kJ/mol (29%) too low on average for eight exchanges on dissolved Al and Ga. Against nine etch rates of metals' oxides they are 44 (54%) too low, and order only 8 of 14 clear pairs rightly. In our own tests, three new searches in place of the one, with an earlier and less thorough way of following them up, moved 102 barriers by 4 kJ/mol (6%) on average, 13 of them by over 10, and by at most 26. Converging and vibrating the structures again in a triple-zeta basis on every atom moved 21 smaller cases' barriers by 1.2 kJ/mol (1.4%) on average, and by at most 4. The forces leave out the grid's response. Adding it, on a finer grid, moved 34 structures' free energies by 0.3 kJ/mol on average (0.4% of a typical barrier), and by at most 3.", "separate_reactants": {"about": "The zero of every level is the cluster alone at 1 mol/L, and the etchant together with its waters at 1 mol/L, each in the continuum. Its metal has taken up no more water there, so the other levels include any that it then binds.", "cluster": {"centre": "Ti6", "centre's_charge": 1.53, "centre's_neighbours": [{"atoms": "Ti6–O5", "group": "O(Ti), which leaves", "length_ang": 1.803, "bond_order": 0.99, "charge": -0.75, "hydrogen_bonds_accepted": 0}, {"atoms": "Ti6–O7", "group": "OH", "length_ang": 1.813, "bond_order": 0.99, "charge": -0.79, "hydrogen_bonds_accepted": 0, "angle_from_the_leaving_atom": 113}, {"atoms": "Ti6–O8", "group": "OH", "length_ang": 1.843, "bond_order": 0.87, "charge": -0.8, "hydrogen_bonds_accepted": 1, "angle_from_the_leaving_atom": 102}, {"atoms": "Ti6–O9", "group": "OH", "length_ang": 1.822, "bond_order": 0.96, "charge": -0.8, "hydrogen_bonds_accepted": 0, "angle_from_the_leaving_atom": 112}], "highest_filled_eV": -11.124, "lowest_empty_eV": 0.459}, "etchant_with_its_waters": {"molecules": "C₂H₄O₂ + 3 H₂O", "highest_filled_eV": -10.681}}, "mechanism": "binding first: the metal takes a new group, beside its waters or in place of one, and the bond breaks afterwards", "lowest_path_found": [{"point": "the reactants' complex", "molecules": "Ti₂H₁₃O₁₀⁺ + C₂H₃O₂⁻", "free_energy_at_25_C_kJ_per_mol": {"ωB97M-V": -6.7, "PBE0-D3(BJ)": 5.7, "r²SCAN-D4": -13.3, "LC-ωPBE-D3(BJ)": 0.9, "ωB97M-V in C-PCM": -8.3}, "energy_without_thermal_terms_by_ωB97M-V_kJ_per_mol": -88.6, "centre": "Ti6", "centre's_charge": 1.5, "centre's_neighbours": [{"atoms": "Ti6–O5", "group": "O(Ti), which leaves", "length_ang": 1.795, "bond_order": 1.07, "charge": -0.69, "hydrogen_bonds_accepted": 0}, {"atoms": "Ti6–O7", "group": "OH", "length_ang": 1.868, "bond_order": 0.81, "charge": -0.81, "hydrogen_bonds_accepted": 1, "angle_from_the_leaving_atom": 95}, {"atoms": "Ti6–O8", "group": "OH", "length_ang": 1.84, "bond_order": 0.93, "charge": -0.81, "hydrogen_bonds_accepted": 0, "angle_from_the_leaving_atom": 101}, {"atoms": "Ti6–O9", "group": "OH", "length_ang": 1.877, "bond_order": 0.79, "charge": -0.82, "hydrogen_bonds_accepted": 1, "angle_from_the_leaving_atom": 94}, {"atoms": "Ti6–O15", "group": "OH₂", "length_ang": 2.291, "bond_order": 0.22, "charge": -0.72, "hydrogen_bonds_accepted": 0, "angle_from_the_leaving_atom": 176}]}, {"point": "saddle 1", "what": "Between the two ends of its descents, Ti6–O13 forms.", "unstable_mode_per_cm": "191i", "that_mode_mostly_changes": ["Ti6–O13"], "free_energy_at_25_C_kJ_per_mol": {"ωB97M-V": -1.7, "PBE0-D3(BJ)": 21.0, "r²SCAN-D4": -2.6, "LC-ωPBE-D3(BJ)": 7.9, "ωB97M-V in C-PCM": -1.4}, "energy_without_thermal_terms_by_ωB97M-V_kJ_per_mol": -84.5, "centre": "Ti6", "centre's_charge": 1.48, "centre's_neighbours": [{"atoms": "Ti6–O5", "group": "O(Ti), which leaves", "length_ang": 1.95, "bond_order": 0.6, "charge": -0.69, "hydrogen_bonds_accepted": 0}, {"atoms": "Ti6–O7", "group": "OH", "length_ang": 1.862, "bond_order": 0.9, "charge": -0.81, "hydrogen_bonds_accepted": 0, "angle_from_the_leaving_atom": 155}, {"atoms": "Ti6–O8", "group": "OH₂", "length_ang": 2.233, "bond_order": 0.26, "charge": -0.73, "hydrogen_bonds_accepted": 0, "angle_from_the_leaving_atom": 80}, {"atoms": "Ti6–O9", "group": "OH", "length_ang": 1.836, "bond_order": 0.97, "charge": -0.78, "hydrogen_bonds_accepted": 0, "angle_from_the_leaving_atom": 100}, {"atoms": "Ti6–O13", "group": "O(C)", "length_ang": 2.444, "bond_order": 0.16, "charge": -0.67, "hydrogen_bonds_accepted": 1, "angle_from_the_leaving_atom": 79}, {"atoms": "Ti6–O16", "group": "OH", "length_ang": 1.843, "bond_order": 0.96, "charge": -0.79, "hydrogen_bonds_accepted": 0, "angle_from_the_leaving_atom": 93}]}, {"point": "intermediate 1", "what": "an intermediate with the bond whole, and a new group other than water on the metal", "molecules": "Ti₂C₂H₁₄O₁₁ + H₂O", "free_energy_at_25_C_kJ_per_mol": {"ωB97M-V": -18.3, "PBE0-D3(BJ)": -5.1, "r²SCAN-D4": -23.1, "LC-ωPBE-D3(BJ)": -10.6, "ωB97M-V in C-PCM": -22.3}, "energy_without_thermal_terms_by_ωB97M-V_kJ_per_mol": -100.5, "centre": "Ti6", "centre's_charge": 1.47, "centre's_neighbours": [{"atoms": "Ti6–O5", "group": "O(Ti), which leaves", "length_ang": 1.811, "bond_order": 1.01, "charge": -0.7, "hydrogen_bonds_accepted": 0}, {"atoms": "Ti6–O4", "group": "OH₂", "length_ang": 2.179, "bond_order": 0.29, "charge": -0.73, "hydrogen_bonds_accepted": 0, "angle_from_the_leaving_atom": 93}, {"atoms": "Ti6–O7", "group": "OH", "length_ang": 1.849, "bond_order": 0.93, "charge": -0.8, "hydrogen_bonds_accepted": 0, "angle_from_the_leaving_atom": 99}, {"atoms": "Ti6–O8", "group": "OH₂", "length_ang": 2.217, "bond_order": 0.26, "charge": -0.75, "hydrogen_bonds_accepted": 0, "angle_from_the_leaving_atom": 171}, {"atoms": "Ti6–O13", "group": "O(C)", "length_ang": 2.085, "bond_order": 0.39, "charge": -0.62, "hydrogen_bonds_accepted": 1, "angle_from_the_leaving_atom": 91}, {"atoms": "Ti6–O16", "group": "OH", "length_ang": 1.844, "bond_order": 0.95, "charge": -0.79, "hydrogen_bonds_accepted": 0, "angle_from_the_leaving_atom": 100}]}, {"point": "saddle 2", "what": "Between the two ends of its descents, H23 moves from O13 to O5.", "unstable_mode_per_cm": "830i", "that_mode_mostly_changes": ["O5–H23", "O13–H23"], "free_energy_at_25_C_kJ_per_mol": {"ωB97M-V": 5.6, "PBE0-D3(BJ)": 6.9, "r²SCAN-D4": -7.7, "LC-ωPBE-D3(BJ)": 5.5, "ωB97M-V in C-PCM": -2.3}, "energy_without_thermal_terms_by_ωB97M-V_kJ_per_mol": -58.9, "centre": "Ti6", "centre's_charge": 1.47, "centre's_neighbours": [{"atoms": "Ti6–O5", "group": "OH(Ti), which leaves", "length_ang": 2.092, "bond_order": 0.39, "charge": -0.79, "hydrogen_bonds_accepted": 0}, {"atoms": "Ti6–O7", "group": "OH", "length_ang": 1.847, "bond_order": 0.95, "charge": -0.79, "hydrogen_bonds_accepted": 0, "angle_from_the_leaving_atom": 163}, {"atoms": "Ti6–O8", "group": "OH", "length_ang": 1.794, "bond_order": 1.13, "charge": -0.73, "hydrogen_bonds_accepted": 0, "angle_from_the_leaving_atom": 92}, {"atoms": "Ti6–O9", "group": "OH", "length_ang": 1.887, "bond_order": 0.79, "charge": -0.79, "hydrogen_bonds_accepted": 1, "angle_from_the_leaving_atom": 89}, {"atoms": "Ti6–O10", "group": "O(C)", "length_ang": 2.133, "bond_order": 0.35, "charge": -0.61, "hydrogen_bonds_accepted": 0, "angle_from_the_leaving_atom": 81}, {"atoms": "Ti6–O14", "group": "OH₂", "length_ang": 2.247, "bond_order": 0.24, "charge": -0.74, "hydrogen_bonds_accepted": 0, "angle_from_the_leaving_atom": 83}], "other_changing_bonds": [{"atoms": "O5–H23", "length_ang": 1.196, "bond_order": 0.41}, {"atoms": "O13–H23", "length_ang": 1.214, "bond_order": 0.4}]}, {"point": "intermediate 2", "what": "an intermediate with the bond whole, and a new group other than water on the metal", "molecules": "Ti₂C₂H₁₆O₁₂", "free_energy_at_25_C_kJ_per_mol": {"ωB97M-V": -7.2, "PBE0-D3(BJ)": 13.3, "r²SCAN-D4": -9.7, "LC-ωPBE-D3(BJ)": 1.6, "ωB97M-V in C-PCM": -15.5}, "energy_without_thermal_terms_by_ωB97M-V_kJ_per_mol": -87.0, "centre": "Ti6", "centre's_charge": 1.49, "centre's_neighbours": [{"atoms": "Ti6–O5", "group": "OH(Ti), which leaves", "length_ang": 2.049, "bond_order": 0.45, "charge": -0.82, "hydrogen_bonds_accepted": 0}, {"atoms": "Ti6–O7", "group": "OH", "length_ang": 1.835, "bond_order": 0.98, "charge": -0.78, "hydrogen_bonds_accepted": 0, "angle_from_the_leaving_atom": 93}, {"atoms": "Ti6–O8", "group": "OH₂", "length_ang": 2.23, "bond_order": 0.26, "charge": -0.74, "hydrogen_bonds_accepted": 0, "angle_from_the_leaving_atom": 84}, {"atoms": "Ti6–O9", "group": "OH", "length_ang": 1.835, "bond_order": 1.0, "charge": -0.77, "hydrogen_bonds_accepted": 0, "angle_from_the_leaving_atom": 169}, {"atoms": "Ti6–O10", "group": "O(C)", "length_ang": 2.082, "bond_order": 0.41, "charge": -0.64, "hydrogen_bonds_accepted": 0, "angle_from_the_leaving_atom": 84}, {"atoms": "Ti6–O14", "group": "OH", "length_ang": 1.907, "bond_order": 0.73, "charge": -0.8, "hydrogen_bonds_accepted": 1, "angle_from_the_leaving_atom": 85}]}, {"point": "held point 1", "what": "No lower saddle was found for this part, in which Ti6–O5 breaks. In its place this is the structure relaxed with O5–Ti6 held apart, from which DFT falls to the bonded side when it's let go.", "force_left_on_that_bond_eV_per_ang": 0.04, "free_energy_at_25_C_kJ_per_mol": {"ωB97M-V": 19.3, "PBE0-D3(BJ)": 27.1, "r²SCAN-D4": 16.6, "LC-ωPBE-D3(BJ)": 17.7, "ωB97M-V in C-PCM": 28.6}, "energy_without_thermal_terms_by_ωB97M-V_kJ_per_mol": -66.7, "centre": "Ti6", "centre's_charge": 1.41, "centre's_neighbours": [{"atoms": "Ti6–O5", "group": "OH(Ti), which leaves", "length_ang": 3.639, "bond_order": 0, "charge": -0.77, "hydrogen_bonds_accepted": 0}, {"atoms": "Ti6–O7", "group": "OH₂", "length_ang": 2.107, "bond_order": 0.34, "charge": -0.73, "hydrogen_bonds_accepted": 0, "angle_from_the_leaving_atom": 64}, {"atoms": "Ti6–O8", "group": "O", "length_ang": 1.643, "bond_order": 1.93, "charge": -0.69, "hydrogen_bonds_accepted": 0, "angle_from_the_leaving_atom": 173}, {"atoms": "Ti6–O9", "group": "OH", "length_ang": 1.885, "bond_order": 0.78, "charge": -0.81, "hydrogen_bonds_accepted": 1, "angle_from_the_leaving_atom": 77}, {"atoms": "Ti6–O10", "group": "O(C)", "length_ang": 2.001, "bond_order": 0.49, "charge": -0.64, "hydrogen_bonds_accepted": 0, "angle_from_the_leaving_atom": 80}, {"atoms": "Ti6–O14", "group": "OH₂", "length_ang": 2.101, "bond_order": 0.36, "charge": -0.72, "hydrogen_bonds_accepted": 0, "angle_from_the_leaving_atom": 80}]}, {"point": "the products' complex", "molecules": "TiC₂H₇O₆⁻ + TiH₉O₆⁺", "free_energy_at_25_C_kJ_per_mol": {"ωB97M-V": 18.6, "PBE0-D3(BJ)": 39.5, "r²SCAN-D4": 20.8, "LC-ωPBE-D3(BJ)": 23.3, "ωB97M-V in C-PCM": 19.7}, "energy_without_thermal_terms_by_ωB97M-V_kJ_per_mol": -51.7, "centre": "Ti6", "centre's_charge": 1.38, "centre's_neighbours": [{"atoms": "Ti6–O5", "group": "OH(Ti), which leaves", "length_ang": 3.903, "bond_order": 0, "charge": -0.73, "hydrogen_bonds_accepted": 0}, {"atoms": "Ti6–O7", "group": "OH", "length_ang": 1.918, "bond_order": 0.7, "charge": -0.82, "hydrogen_bonds_accepted": 1}, {"atoms": "Ti6–O8", "group": "O", "length_ang": 1.652, "bond_order": 1.89, "charge": -0.72, "hydrogen_bonds_accepted": 0}, {"atoms": "Ti6–O9", "group": "OH", "length_ang": 1.92, "bond_order": 0.68, "charge": -0.83, "hydrogen_bonds_accepted": 1}, {"atoms": "Ti6–O10", "group": "O(C)", "length_ang": 2.71, "bond_order": 0.08, "charge": -0.65, "hydrogen_bonds_accepted": 1}, {"atoms": "Ti6–O13", "group": "O(C)", "length_ang": 2.095, "bond_order": 0.39, "charge": -0.65, "hydrogen_bonds_accepted": 0}, {"atoms": "Ti6–O14", "group": "OH₂", "length_ang": 2.273, "bond_order": 0.24, "charge": -0.72, "hydrogen_bonds_accepted": 0}]}], "barrier": {"at_25_C_kJ_per_mol": {"ωB97M-V": 47.3, "PBE0-D3(BJ)": 47.2, "r²SCAN-D4": 50.9, "LC-ωPBE-D3(BJ)": 40.8, "ωB97M-V in C-PCM": 67.3}, "range_over_the_methods_kJ_per_mol": 26.5, "that_range_as_percent_of_ωB97M-V's_barrier": 56, "by_ωB97M-V_it_runs": "from intermediate 3, a side well that is reached more easily than that top, to held point 1", "its_parts_by_ωB97M-V_kJ_per_mol": {"energy_in_a_vacuum": 48.7, "the_continuum": -7.7, "zero_point_energy": 2.6, "thermal_enthalpy": -4.6, "minus_T_times_entropy": 8.3}, "the_same_rise_by_the_structures'_B3LYP-D4_kJ_per_mol": 11.1}, "rates": [{"celsius": 25, "barrier_by_ωB97M-V_kJ_per_mol": 47.3, "log10_of_the_rate_per_second_with_1_mol_per_L_of_etchant": {"ωB97M-V": 4.5, "PBE0-D3(BJ)": 4.5, "r²SCAN-D4": 3.9, "LC-ωPBE-D3(BJ)": 5.6, "ωB97M-V in C-PCM": 1.0}}, {"celsius": 80, "barrier_by_ωB97M-V_kJ_per_mol": 49.3, "log10_of_the_rate_per_second_with_1_mol_per_L_of_etchant": {"ωB97M-V": 5.6, "PBE0-D3(BJ)": 5.4, "r²SCAN-D4": 5.5, "LC-ωPBE-D3(BJ)": 7.0, "ωB97M-V in C-PCM": 2.6}}], "other_minima": [{"point": "intermediate 3", "what": "an intermediate with the bond whole, and a new group other than water on the metal", "molecules": "Ti₂C₂H₁₄O₁₁ + H₂O", "free_energy_at_25_C_kJ_per_mol": {"ωB97M-V": -28.0, "PBE0-D3(BJ)": -7.8, "r²SCAN-D4": -30.1, "LC-ωPBE-D3(BJ)": -17.6, "ωB97M-V in C-PCM": -38.7}, "energy_without_thermal_terms_by_ωB97M-V_kJ_per_mol": -107.7, "centre": "Ti6", "centre's_charge": 1.46, "centre's_neighbours": [{"atoms": "Ti6–O5", "group": "O(Ti), which leaves", "length_ang": 1.76, "bond_order": 1.19, "charge": -0.71, "hydrogen_bonds_accepted": 0}, {"atoms": "Ti6–O7", "group": "OH₂", "length_ang": 2.188, "bond_order": 0.29, "charge": -0.74, "hydrogen_bonds_accepted": 0, "angle_from_the_leaving_atom": 87}, {"atoms": "Ti6–O8", "group": "OH", "length_ang": 1.868, "bond_order": 0.86, "charge": -0.78, "hydrogen_bonds_accepted": 1, "angle_from_the_leaving_atom": 99}, {"atoms": "Ti6–O9", "group": "OH", "length_ang": 1.85, "bond_order": 0.91, "charge": -0.81, "hydrogen_bonds_accepted": 0, "angle_from_the_leaving_atom": 110}, {"atoms": "Ti6–O10", "group": "O(C)", "length_ang": 2.19, "bond_order": 0.28, "charge": -0.63, "hydrogen_bonds_accepted": 1, "angle_from_the_leaving_atom": 92}, {"atoms": "Ti6–O13", "group": "O(C)", "length_ang": 2.205, "bond_order": 0.28, "charge": -0.64, "hydrogen_bonds_accepted": 0, "angle_from_the_leaving_atom": 150}]}], "ways_into_side_wells": [{"from": "intermediate 1", "to": "intermediate 3", "point": "saddle 3", "what": "Between the two ends of its descents, Ti6–O10 forms.", "unstable_mode_per_cm": "183i", "that_mode_mostly_changes": ["Ti6–O10"], "free_energy_at_25_C_kJ_per_mol": {"ωB97M-V": -11.7, "PBE0-D3(BJ)": 7.1, "r²SCAN-D4": -14.8, "LC-ωPBE-D3(BJ)": -1.2, "ωB97M-V in C-PCM": -18.8}, "energy_without_thermal_terms_by_ωB97M-V_kJ_per_mol": -94.9, "centre": "Ti6", "centre's_charge": 1.46, "centre's_neighbours": [{"atoms": "Ti6–O5", "group": "O(Ti), which leaves", "length_ang": 1.767, "bond_order": 1.15, "charge": -0.73, "hydrogen_bonds_accepted": 0}, {"atoms": "Ti6–O7", "group": "OH", "length_ang": 1.829, "bond_order": 0.99, "charge": -0.78, "hydrogen_bonds_accepted": 0, "angle_from_the_leaving_atom": 111}, {"atoms": "Ti6–O8", "group": "OH", "length_ang": 1.844, "bond_order": 0.95, "charge": -0.81, "hydrogen_bonds_accepted": 0, "angle_from_the_leaving_atom": 101}, {"atoms": "Ti6–O10", "group": "O(C)", "length_ang": 2.581, "bond_order": 0.12, "charge": -0.65, "hydrogen_bonds_accepted": 2, "angle_from_the_leaving_atom": 88}, {"atoms": "Ti6–O13", "group": "O(C)", "length_ang": 2.107, "bond_order": 0.37, "charge": -0.63, "hydrogen_bonds_accepted": 0, "angle_from_the_leaving_atom": 140}, {"atoms": "Ti6–O16", "group": "OH₂", "length_ang": 2.206, "bond_order": 0.28, "charge": -0.74, "hydrogen_bonds_accepted": 0, "angle_from_the_leaving_atom": 84}]}], "net_reaction": {"about": "That bond's reaction with the neutral reagent, between separate molecules in the continuum with no explicit water, each at 1 mol/L but for water, which is pure. Against eight measured equilibria, ωB97M-V's net reactions are 28 kJ/mol (109%) too favourable for the four in which HF replaces a borate's OH, and 6 (47%) off on average for the rest.", "smiles": "CC(=O)O + [OH][Ti]([OH])([OH])[O][Ti]([OH])([OH])[OH] >> CC(=O)[O][Ti]([OH])([OH])[OH] + [OH][Ti]([OH])([OH])[OH]", "free_energy_at_25_C_kJ_per_mol": {"ωB97M-V": 20.6, "PBE0-D3(BJ)": 23.7, "r²SCAN-D4": 23.4, "LC-ωPBE-D3(BJ)": 21.2, "CCSD(T)": 32.7, "ωB97M-V in C-PCM": 21.5}, "energy_without_thermal_terms_by_ωB97M-V_kJ_per_mol": 34.8}, "other_saddles_or_held_points": {"about": "These are the structures' own B3LYP-D4 energies, with no thermal terms, above the reactants' complex. None is on the paths above.", "list": [{"between": ["the products' complex", "an intermediate with the bond whole, and a new group other than water on the metal"], "is_a_saddle": true, "energy_kJ_per_mol": 38.4, "changing_bonds_ang": ["O–Ti 3.22"]}]}, "starts_in_the_search": 9016, "doubts": ["Some of these results are doubtful; see the notes after them."], "series": ["M(OH)₃–OM(OH)₃, in which what changes is the element M", "Ti(OH)₃–OTi(OH)₃ with each etchant"], "structures_ang": {"the separate cluster": ["O -1.790 0.089 1.139", "Ti -1.067 1.429 0.166", "O -0.587 2.858 1.194", "O -2.197 2.038 -1.131", "O 0.405 0.627 -0.563", "Ti 1.207 -0.985 -0.468", "O 2.856 -0.917 0.282", "O 0.030 -1.947 0.574", "O 1.415 -1.752 -2.107", "H -1.312 -0.775 1.121", "H -0.229 2.789 2.094", "H -2.827 1.477 -1.610", "H 3.134 -0.312 0.989", "H 0.258 -2.747 1.076", "H 0.703 -1.872 -2.757"], "the reactants' complex": ["O 0.962 1.264 -0.120", "Ti 0.395 0.677 1.939", "O 1.134 2.232 2.544", "O 0.022 -1.188 0.926", "O -1.316 1.206 1.463", "Ti -2.534 1.083 0.151", "O -1.473 1.934 -1.130", "O -3.972 1.932 0.923", "O -2.515 -0.793 0.121", "O 3.335 -1.539 -0.092", "C 2.674 -1.622 -1.166", "C 3.278 -2.337 -2.354", "O 1.503 -1.137 -1.299", "O 0.009 -0.097 3.548", "O -3.967 0.893 -1.627", "O 2.347 -0.163 1.838", "H 0.169 1.599 -0.611", "H 1.685 2.839 2.026", "H 0.568 -1.276 0.095", "H -1.752 2.092 -2.044", "H -0.924 -1.217 0.619", "H -3.007 -1.296 -0.546", "H -4.780 2.173 0.443", "H 3.255 -1.674 -3.232", "H 2.659 -3.217 -2.594", "H 4.309 -2.659 -2.156", "H 1.257 0.469 -0.631", "H -0.630 -0.815 3.675", "H -3.621 0.418 -2.400", "H -4.818 0.471 -1.426", "H 2.700 -0.716 1.049", "H 3.049 0.465 2.068"], "saddle 1": ["O -0.426 -2.534 -2.488", "Ti -0.342 -0.839 -1.750", "O -2.088 -0.164 -2.062", "O 1.778 -0.944 -1.503", "O -0.560 -1.124 -0.046", "Ti -1.105 -0.456 1.703", "O -1.369 0.849 3.005", "O -2.312 0.891 0.395", "O -2.606 -1.474 1.982", "O 2.648 0.199 0.666", "C 1.874 0.810 1.445", "C 2.370 1.237 2.806", "O 0.670 1.126 1.133", "O 0.280 -0.148 -3.796", "O 0.213 1.252 -1.419", "O 0.153 -1.470 2.591", "H -0.378 -2.705 -3.441", "H -2.285 0.311 -2.883", "H 2.310 -0.627 -2.250", "H -0.811 1.641 2.948", "H 2.119 -0.464 -0.674", "H -2.550 -2.358 2.377", "H -0.547 1.843 -1.539", "H 2.559 2.323 2.777", "H 3.300 0.721 3.078", "H 1.595 1.059 3.565", "H -3.192 1.131 0.722", "H -0.183 -0.537 -4.555", "H -2.412 0.577 -0.545", "H 0.424 1.279 -0.429", "H 0.293 0.810 -3.951", "H 0.580 -2.214 2.137"], "intermediate 1": ["O 3.388 -1.170 -1.948", "Ti 1.964 -1.587 -0.869", "O 0.749 -2.050 -2.231", "O -0.339 1.749 -1.129", "O 1.742 0.026 -0.050", "Ti 0.855 1.434 0.666", "O 1.421 1.262 2.418", "O -0.501 3.061 1.322", "O -1.440 -0.434 -2.136", "O -2.577 1.521 1.536", "C -2.067 0.402 1.328", "C -2.889 -0.858 1.413", "O -0.819 0.245 1.028", "O 0.199 -2.149 0.398", "O 2.792 -2.962 0.059", "O 1.926 2.809 0.064", "H 3.850 -1.804 -2.518", "H 1.095 -2.058 -3.137", "H -0.772 0.939 -1.535", "H 1.435 2.013 3.031", "H -1.391 2.617 1.467", "H -1.775 -0.323 -3.038", "H -0.254 3.462 2.170", "H -2.435 -1.542 2.146", "H -2.871 -1.367 0.437", "H -3.924 -0.636 1.699", "H -0.449 -2.737 -0.019", "H -0.291 -1.323 0.652", "H 2.274 -3.407 0.748", "H -0.677 -1.063 -2.213", "H 1.638 3.735 0.084", "H 0.144 2.193 -1.843"], "saddle 2": ["O 2.399 -1.854 1.322", "Ti 1.565 -0.299 1.630", "O 2.615 1.157 1.136", "O 1.114 -0.141 3.393", "O 0.059 -0.109 0.644", "Ti -0.240 0.382 -1.367", "O -0.577 1.298 -2.935", "O -1.305 -1.039 -1.619", "O 1.405 -0.441 -1.784", "O -1.752 1.607 -0.494", "C -2.353 1.553 0.618", "C -3.572 2.401 0.827", "O -1.971 0.782 1.561", "O 1.045 2.146 -0.832", "O 1.779 -2.956 -1.030", "O -0.859 -3.405 -0.428", "H 2.254 -2.384 0.489", "H 3.563 1.082 0.943", "H 1.272 -0.833 4.055", "H -0.306 2.214 -3.096", "H -1.222 -1.913 -1.143", "H 2.197 0.099 -1.926", "H -0.940 0.261 1.186", "H -4.416 1.916 0.307", "H -3.817 2.493 1.892", "H -3.425 3.391 0.373", "H 0.545 2.912 -0.509", "H 1.692 1.918 -0.115", "H 2.380 -3.466 -1.594", "H 1.698 -2.045 -1.434", "H 0.111 -3.383 -0.608", "H -0.936 -3.341 0.537"], "intermediate 2": ["O 0.626 -2.509 0.203", "Ti 1.295 -1.112 1.270", "O 2.316 0.667 2.227", "O -0.098 -1.002 2.455", "O 0.518 0.396 0.201", "Ti -0.126 0.834 -1.693", "O 0.174 2.632 -1.483", "O -0.722 -1.314 -1.744", "O -0.875 0.906 -3.367", "O -2.003 0.941 -0.800", "C -2.441 1.102 0.395", "C -3.940 1.132 0.559", "O -1.686 1.211 1.393", "O 1.595 0.209 -2.229", "O 2.855 -0.772 -0.206", "O 2.543 -2.041 2.246", "H 1.265 -3.110 -0.210", "H 1.842 1.504 2.093", "H -0.843 -0.386 2.317", "H 0.559 3.013 -0.679", "H -1.672 -1.431 -1.591", "H -1.202 0.170 -3.905", "H -0.186 0.819 0.765", "H -4.333 0.122 0.354", "H -4.224 1.431 1.576", "H -4.387 1.814 -0.179", "H -0.264 -1.831 -1.021", "H 1.671 -0.213 -3.098", "H 2.454 -0.427 -1.068", "H 3.384 -1.554 -0.428", "H 2.450 0.590 3.185", "H 3.454 -1.788 2.461"], "held point 1": ["O 0.780 -2.501 -0.063", "Ti 0.992 -1.307 1.797", "O 2.621 -0.866 0.898", "O 0.950 2.464 2.146", "O -0.614 -0.636 1.384", "Ti 0.386 1.055 -1.678", "O -0.327 2.280 -0.119", "O 0.802 1.998 -2.959", "O 0.840 -0.742 -2.022", "O -1.567 0.806 -2.036", "C -2.451 -0.037 -1.614", "C -3.764 -0.024 -2.356", "O -2.258 -0.820 -0.665", "O 2.155 1.228 -0.558", "O 1.349 -0.030 3.134", "O 0.994 -2.876 2.735", "H -0.050 -2.999 -0.112", "H 2.942 -1.517 0.254", "H 0.133 2.345 0.780", "H 0.484 2.984 2.817", "H 0.783 -1.888 -0.860", "H 1.307 -0.999 -2.831", "H -1.164 -0.684 0.550", "H -4.202 0.984 -2.298", "H -3.581 -0.238 -3.421", "H -4.464 -0.760 -1.942", "H 2.381 0.439 0.039", "H 2.323 2.033 -0.043", "H -1.283 2.282 0.037", "H 2.184 -0.082 3.626", "H 1.093 1.569 2.554", "H 0.225 -3.461 2.825"], "the products' complex": ["O -0.883 1.441 -1.034", "Ti -0.145 0.315 -2.251", "O 1.355 -0.614 -3.744", "O -1.162 0.649 -3.757", "O -0.718 -1.283 -1.747", "Ti 0.155 -1.834 2.017", "O -1.091 -2.231 0.614", "O 0.311 -3.240 2.871", "O 1.660 -1.554 0.858", "O -0.577 0.731 1.541", "C -1.401 0.422 2.437", "C -2.524 1.337 2.836", "O -1.310 -0.722 3.019", "O 1.456 -0.678 3.480", "O 1.644 0.088 -1.112", "O 1.184 2.178 -2.897", "H -0.825 1.256 -0.062", "H 1.351 -0.227 -4.634", "H 2.087 0.905 -0.838", "H -1.570 -3.072 0.621", "H 0.692 3.012 -2.824", "H 1.715 0.198 3.154", "H -1.039 1.439 -4.306", "H -3.454 0.957 2.380", "H -2.661 1.324 3.927", "H -2.346 2.359 2.481", "H -0.878 -1.672 -0.816", "H 1.037 -0.515 4.341", "H 1.656 -0.555 -0.317", "H 2.276 -0.573 -3.439", "H 1.493 2.143 -3.817", "H 2.512 -1.985 1.017"], "intermediate 3": ["O -0.081 -2.089 1.881", "Ti -1.274 -0.606 1.893", "O -2.892 -1.485 1.977", "O -1.132 -0.150 3.686", "O -1.211 -0.493 -0.009", "Ti -0.343 -0.659 -1.531", "O 0.941 -2.118 -0.526", "O -1.092 0.777 -2.463", "O -1.055 -2.061 -2.505", "O 1.301 0.613 -0.837", "C 2.026 0.317 -1.845", "C 3.426 0.825 -1.965", "O 1.507 -0.449 -2.713", "O 0.583 0.729 1.767", "O -2.213 1.354 1.638", "O -1.745 2.697 -0.628", "H 0.519 -2.207 2.633", "H -3.345 -1.603 2.827", "H -0.674 0.610 4.073", "H 0.960 -3.006 -0.912", "H -1.083 -2.966 -2.161", "H 1.009 0.721 0.881", "H -0.800 1.015 -3.356", "H 3.772 0.783 -3.005", "H 3.498 1.847 -1.568", "H 4.073 0.177 -1.350", "H -2.016 1.855 0.794", "H 1.274 0.480 2.399", "H -2.088 1.979 2.368", "H 0.623 -2.216 0.425", "H -0.971 3.272 -0.528", "H -1.496 2.056 -1.342"], "saddle 3": ["O -0.217 0.634 3.864", "Ti 0.350 1.068 2.165", "O -2.522 0.833 -0.766", "O 0.830 1.744 0.039", "O -0.320 -0.485 1.291", "Ti -0.238 -1.833 0.151", "O -0.069 -3.420 1.046", "O -2.002 -1.970 -0.370", "O 0.781 2.832 2.546", "O -0.085 -0.096 -1.751", "C 0.269 -1.108 -2.421", "C 0.505 -1.028 -3.899", "O 0.388 -2.231 -1.821", "O 2.101 0.329 2.144", "O -1.627 1.848 1.572", "O 1.941 -1.521 0.286", "H -0.505 -0.270 4.066", "H -1.983 1.515 0.704", "H 2.476 -1.354 -0.504", "H 0.509 -3.532 1.817", "H -1.727 0.654 -1.311", "H 0.878 3.587 1.948", "H -3.121 1.351 -1.326", "H 0.838 -0.022 -4.184", "H 1.226 -1.789 -4.224", "H -0.456 -1.229 -4.403", "H 2.851 0.940 2.193", "H 0.555 1.093 -0.645", "H 2.148 -0.798 0.951", "H -1.690 2.815 1.540", "H -2.498 -1.136 -0.483", "H 0.414 2.582 -0.214"]}, "notes_on_the_results": {"doubts": ["The highest point of the climb is held point 1, and no saddle, so the barrier is only a rough one.", "The structures' own method gives a barrier 36 kJ/mol lower, so ωB97M-V's own saddle may lie elsewhere."]}, "run_times": ["search by a learned potential (OrbMol-v2) plus a model of solvation (32 atoms): 753 s on 32 vCPUs (AMD EPYC).", "convergence of saddles, with the descents to their ends, by B3LYP-D4 in C-PCM water, in PySCF, 17 runs (32 atoms): 594 to 5,910 s each on 16 vCPUs (AMD EPYC, Intel Xeon).", "relaxation of the lowest candidates by B3LYP-D4 in C-PCM water, in PySCF, 18 runs (32 atoms): 226 to 1,497 s each on 16 vCPUs (AMD EPYC, Intel Xeon).", "search by a learned potential (OrbMol-v2) plus a model of solvation, 6 runs (14 to 32 atoms): 130 to 2,800 s each on 16 vCPUs (AMD EPYC, Intel Xeon).", "vibrations by B3LYP-D4 in C-PCM water, in PySCF, 14 runs (32 atoms): 1,247 to 2,279 s each on 32 vCPUs (AMD EPYC, Intel Xeon).", "def2-TZVPD single points in PySCF, in four functionals in SMD water, and in ωB97M-V also in C-PCM and a vacuum, 26 runs (32 atoms): 1,094 to 7,448 s each on 8 vCPUs (AMD EPYC, Intel Xeon).", "relaxation of the lowest candidates by B3LYP-D4 in C-PCM water, in PySCF (15 atoms): 377 s on 8 vCPUs (Intel Xeon).", "vibrations by B3LYP-D4 in C-PCM water, in PySCF, 3 runs (14 to 17 atoms): 131 to 319 s each on 16 vCPUs (AMD EPYC).", "relaxation of the lowest candidates by B3LYP-D4 in C-PCM water, in PySCF, 4 runs (8 to 17 atoms): 30 to 272 s each on 4 vCPUs (AMD EPYC).", "search by a learned potential (OrbMol-v2) plus a model of solvation, 2 runs (8 to 9 atoms): 22 to 205 s each on 4 vCPUs (AMD EPYC, Intel Xeon).", "vibrations by B3LYP-D4 in C-PCM water, in PySCF, 2 runs (8 to 9 atoms): 50 to 149 s each on 4 vCPUs (AMD EPYC).", "def2-TZVPD single points in PySCF, in four functionals in SMD water, and in ωB97M-V also in C-PCM and a vacuum, 5 runs (8 to 17 atoms): 44 to 500 s each on 4 vCPUs (AMD EPYC)."]}